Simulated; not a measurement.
{"formula": "TlAgInCl6", "space_group": "C2", "property": "refractive index and optical absorption", "method": {"name": "r²SCAN+rVV10 by independent particles, moved to HSE06's gap, without excitons, local fields, phonons or spin–orbit coupling", "program": "dft", "known_error": "We have no test on magnets, and in our tests on 54 other crystals with direct gaps over 1.2 eV, it missed the refractive index measured below the gap by 3% on average."}, "notes": ["The onsets share the error of HSE06's gap. We have no test on such magnets, and in our tests on 44 magnetic insulators of 3d metals HSE06 missed the measured gap by 0.7 eV on average.", "The remaining notes are on the crystal's structure and ground state.", "Without a U, the gap in r²SCAN+rVV10 of a compound with moments on an open d shell can be several times too narrow.", "r²SCAN+rVV10 can choose the wrong magnetic order, or give one to a crystal that really has none."], "caution": "Some of these results are doubtful; see the notes after them.", "structure": {"cell": {"a": 6.931, "b": 11.058, "c": 6.703, "beta": 94.32}, "sites": [["Tl", "2a", 0, 0, 0], ["Ag", "2b", 0, 0.6783, 0.5], ["In", "2b", 0, 0.3343, 0.5], ["Cl", "4c", 0.1274, 0.5131, 0.72], ["Cl", "4c", 0.1722, 0.1978, 0.7428], ["Cl", "4c", 0.196, 0.8332, 0.6957]], "relaxed_in": "r²SCAN+rVV10", "starting_structure": "a calculated one from the Alexandria database"}, "values": {"refractive_index_at_long_wavelengths": 2.31, "electronic_permittivity": 5.32, "refractive_index_at_589_nm": 1.68, "refractive_index_at_589_nm_by_polarisation": {"at 29° from a": 1.44, "at 25° from c": 1.74, "along b": 1.85}, "birefringence_at_long_wavelengths": 0.608, "birefringence_at_589_nm": 0.407, "abbe_number": null, "onset_of_direct_absorption_at_1_per_μm_eV": 1.15, "onset_above_band_gap_eV": 0.05, "onset_of_direct_absorption_at_10_per_μm_eV": 1.16, "direct_absorption_at_589_nm_per_μm": 1.2, "efficiency_of_an_ideal_solar_cell_0.5_μm_thick_by_direct_absorption_percent": 30.6}, "ground_state": {"method": "r²SCAN+rVV10", "program": "dft", "energy_above_hull_meV_per_atom": 59, "magnetic_order": "antiferromagnetic"}, "notes_on_the_results": {"notes": ["Every transition is moved up by 0.65 eV, which makes the least direct gap 1.15 eV, as in HSE06. The band gap in HSE06 is 1.10 eV, and without phonons nothing is absorbed between the two.", "The transition across r²SCAN+rVV10's least direct gap is weak: its Kane energy 2|p|²/m is 0.09 eV, as a mean over polarisations. No transition at that point up to 3.0 eV higher has a mean Kane energy of 1 eV. But absorption is strong just above that gap, so the transition across the least direct gap doesn't describe the edge.", "Up to 8 eV, the mean ε₂, smoothed by 0.1 eV, has 5 peaks, of which the lowest in energy and the most prominent are 7.0 at 1.2 eV, 1.4 at 2.5 eV, 1.7 at 3.5 eV and 4.3 at 6.7 eV.", "Light of 589 nm lies above the direct gap, so the index there is the real part of a complex one, which we haven't tested and which can change fast with the wavelength. The mean index rises by 0.2638 from 656 to 486 nm, for an Abbe number of 2.7, which doesn't count, since the crystal absorbs at or near those wavelengths.", "Sunlight (AM1.5G) offers 44.3 mA/cm² above the band gap of 1.10 eV, of which a film 500 nm thick on a mirror, with no reflection at its front, absorbs 41.4. With only the radiative loss of a perfect absorber with that gap, a film's efficiency would be 30.6%. That is as uncertain as the absorption near the edge.", "The shift exceeds the gap that it corrects, so the strength of the absorption near the edge is uncertain. Where that absorption is strong, the index is uncertain too, even at long wavelengths. In a magnet one shift for all transitions is crude, and those within an ion's own shell, which colour many such crystals, are missing. If p, d or f levels of Tl form a band edge, spin–orbit coupling mixes them, which can brighten a weak or forbidden transition, though not one that parity forbids."]}, "run_times": {"this_property": ["HSE06 single point with band energies (18 atoms, 18 k-points, bands at 8 k-points, spin-polarised): 92 s on 16 vCPUs (Intel Xeon).", "r²SCAN+rVV10 single point with independent-particle optics (18 atoms, 96 k-points, 48-point k-mesh for the optics, 178 bands, k·p interpolation between the k-points, spin-polarised): 1.9 min on 16 vCPUs (Intel Xeon).", "r²SCAN+rVV10 single point with independent-particle optics (18 atoms, 96 k-points, 1 k-point for the optics, 24 empty bands, spin-polarised): 89 s on 16 vCPUs (Intel Xeon).", "Together these used 78 vCPU-minutes."]}}